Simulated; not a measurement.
{"formula": "Zr3AgO", "space_group": "Pm-3m", "property": "relaxed structure and formation energy", "method": {"name": "r²SCAN", "program": "dft", "known_error": "On compounds other than oxides and halides in our tests, it missed measured formation enthalpies by 0.06 eV per atom and volumes by 1.6% on average. Its competing phases and elements may have used any of our builds. Put on one zero, their energies agreed within 0.13 meV per atom in nine of ten, but about one magnetic run in fifty ended in another state."}, "notes": ["A learned potential took the relaxation's first steps, and DFT finished it. No distortion of lower symmetry was looked for, except any that an order of spins or orbitals brings, so the crystal may be unstable against one.", "The hull is built from a list of measured and predicted phases of these elements, in the same method. Most of those were relaxed by a learned potential and then loosely by DFT, which in a few left the potential's cell as it was.", "In our tests the cohesive energies of 22 transition metals missed by 0.4 eV per atom on average, and a compound carries its elements' errors in proportion.", "The states at the Fermi level are averaged over about 0.1 eV.", "The formation energy is relative to ω-Zr (lower in r²SCAN than its usual form), fcc Ag and O₂ molecules.", "Our list of phases has no other structure of this formula, so none was compared."], "caution": "Some of these results are doubtful; see the notes after them.", "structure": {"cell": {"a": 4.448}, "sites": [["Zr", "3c", 0, 0.5, 0.5], ["Ag", "1a", 0, 0, 0], ["O", "1b", 0.5, 0.5, 0.5]], "relaxed_in": "r²SCAN", "before_relaxation": {"source": "a calculated one from the Alexandria database", "space_group": "Pm-3m", "cell": {"a": 4.48}, "sites": [["Zr", "3c", 0, 0.5, 0.5], ["Ag", "1a", 0, 0, 0], ["O", "1b", 0.5, 0.5, 0.5]]}}, "values": {"formation_energy_eV_per_atom": -1.112, "energy_above_hull_meV_per_atom": 128, "cohesive_energy_eV_per_atom": 5.67, "band_gap_eV": 0.0, "states_at_fermi_level_per_eV_per_atom": 0.76, "unenhanced_sommerfeld_coefficient_mJ_per_K2_per_mol_of_atoms": 1.79, "density_g_per_cm3": 7.5, "volume_Å3_per_atom": 17.6, "magnetic_order": "ferromagnetic", "kind_of_order_is_decided_in_this_method": false, "net_moment_μB_per_formula_unit": 0.37, "dimensions_of_bonding": 3, "is_polar": false, "nearest_neighbours_Å": {"Zr–O": 2.22, "Zr–Ag": 3.15}, "neighbours": {"Zr": "2 O at 2.22 Å (180° apart), 8 Zr at 3.15 Å and 4 Ag at 3.15 Å", "Ag": "12 Zr at 3.15 Å [cuboctahedron]", "O": "6 Zr at 2.22 Å [OZr₆ octahedron]"}, "lowest_mixture_of_other_formulas": [{"formula": "Zr2O", "space_group": "P-31m", "share_of_atoms": 0.6, "formation_energy_eV_per_atom": -1.985, "structure_is_from": "OQMD"}, {"formula": "ZrAg", "space_group": "P4/nmm", "share_of_atoms": 0.4, "formation_energy_eV_per_atom": -0.123, "structure_is_from": "the Materials Project"}], "energy_above_that_mixture_meV_per_atom": 128}, "notes_on_the_results": {"notes": ["The magnetic order is undecided, since the lowest states are too close to rank with confidence. DFT often gives a metal weak moments that the real one lacks, so this one's may not be real."]}, "run_times": {"relaxation_and_ground_state": ["The learned potential PET-MAD, first guess at the structure, which DFT may not use (5 atoms): 16 s on 4 vCPUs (AMD EPYC).", "r²SCAN single point, 11 runs: from 6 s (5 atoms, 500 k-points, light settings) to 36 s (10 atoms, 216 k-points, spin-polarised, light settings) on 4 vCPUs (Intel Xeon), summing to 2.4 min.", "r²SCAN relaxation, 2 runs (5 atoms, 500 k-points, spin-polarised, 4 steps): 14 to 17 s each on 4 vCPUs (Intel Xeon).", "r²SCAN single point with band energies (5 atoms, 11×11×11 k-mesh, bands at 118 k-points, spin-polarised): 17 s on 4 vCPUs (Intel Xeon).", "Together these used 14 vCPU-minutes."]}}